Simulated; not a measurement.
{"formula": "MgF2", "space_group": "P4_2/mnm", "property": "relaxed structure and ground state", "method": {"name": "r²SCAN+D3", "program": "dft", "in_general": "The crystal is relaxed with density functional theory in a plane-wave PAW code, using r²SCAN+D3, with spin. That is r²SCAN, a meta-GGA functional, with the D3(BJ) correction for dispersion forces. DFT starts from a learned potential's guess (PET-MAD or PET-OMat) where that lies near the starting structure, and from the starting structure too where the guess goes far. A few collinear magnetic orders are tried wherever a moment survives, and the relaxation keeps the starting symmetry unless such an order lowers it. All this is at 0 K, for perfectly ordered crystals, without zero-point energy, spin–orbit coupling or a Hubbard U. D3 adds an attraction between pairs of atoms, whose strength goes by their elements and their numbers of neighbours. It is used with Becke–Johnson damping and without its three-body term. D4 has one, but its pair terms differ too, since they depend on charges and have other fitted numbers. In the binding between layers, chains or molecules, that difference outweighed the triples in about half of 38 crystals that we compared. For some elements the pairs' strength can change abruptly with the number of neighbours, which put steps of up to 75 meV per atom in the energies of their measured crystals as we scaled the cells. Such steps turned up with Cr, Mn, Fe, Co, Ni, Ge, Mo, Tc, Ru, Pd, In, Sn, W, Re, Tl and Pb, though seldom with some of them."}, "values": {"volume_Å3_per_atom": 10.74, "density_g_per_cm3": 3.21, "formation_energy_eV_per_atom": -3.858, "band_gap_eV": 8.14, "least_direct_gap_eV": 8.14, "magnetic_order": "none"}, "structure": {"cell": {"a": 4.606, "c": 3.038}, "sites": [["Mg", "2a", 0, 0, 0], ["F", "4f", 0.3028, 0.3028, 0]], "relaxed_in": "r²SCAN+D3", "starting_structure": "a measured one from the Crystallography Open Database", "before_relaxation": {"space_group": "P4_2/mnm", "cell": {"a": 4.625, "c": 3.052}, "sites": [["Mg", "2a", 0, 0, 0], ["F", "4f", 0.303, 0.303, 0]]}}, "measured": ["Measured at an unlisted temperature: a = 4.625 Å and c = 3.052 Å (Baur, Acta Crystallographica, 1956; COD 9007434). The relaxed volume is 1.3% smaller. In the measured cell, the relaxed fractional coordinates put every atom within 0.01 Å of its measured place."], "notes_on_the_results": {"notes": ["Relaxed MgF₂: space group P4_2/mnm, 6 atoms in the primitive cell, 10.74 Å³ per atom, 3.21 g/cm³", "Neighbours: Mg has 6 F (2 at 1.97 and 4 at 1.99 Å) [MgF₆ octahedron, angles 80 to 100°]. F has 3 Mg (1 at 1.97 and 2 at 1.99 Å). The shortest Mg–Mg distance is 3.04 Å.", "Formation energy: −3.858 eV per atom, from hcp Mg (space group P6_3/mmc) and F₂ molecules.", "Magnetism: no moments survive from a start with parallel spins.", "Band gap (r²SCAN+D3): 8.14 eV, direct, at Γ."]}, "run_times": {"this_calculation": ["r²SCAN+D3 single point, 2 runs (6 atoms): 3 s (128 k-points, spin-polarised) and 3 s (588 k-points) on 4 vCPUs (Intel Xeon).", "r²SCAN+D3 relaxation (6 atoms, 128 k-points, 4 steps): 4 s on 4 vCPUs (Intel Xeon).", "r²SCAN+D3 single point with band energies, 2 runs (6 atoms, 128 k-points): 2 s (bands at 3 k-points) and 3 s (bands at 108 k-points) on 4 vCPUs (Intel Xeon).", "s-dftd3, D3 dispersion energies at several volumes (6 atoms): 1 s on 4 vCPUs (AMD EPYC).", "Together these used 64 vCPU-seconds."]}}